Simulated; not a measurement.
{"formula": "BaO", "space_group": "Fm-3m", "property": "relaxed structure and ground state", "method": {"name": "BEEF-vdW", "program": "VASP 6.6.1", "in_general": "The crystal is relaxed with density functional theory in VASP, a plane-wave PAW code, using BEEF-vdW, a nonlocal van der Waals functional that was trained on molecules, solids and surfaces, with spin. DFT starts from a learned potential's guess (PET-MAD or PET-OMat) where that lies near the starting structure, and from the starting structure too where the guess goes far. A few collinear magnetic orders are tried wherever a moment survives, and the relaxation keeps the starting symmetry unless such an order lowers it. All this is at 0 K, for perfectly ordered crystals, without zero-point energy, spin–orbit coupling or a Hubbard U. VASP gives the energies, forces and stresses, and our own optimiser moves the atoms and the cell, with the stress corrected for the finite cutoff."}, "structure": {"cell": {"a": 5.603}, "sites": [["Ba", "4a", 0, 0, 0], ["O", "4b", 0.5, 0.5, 0.5]], "relaxed_in": "BEEF-vdW", "starting_structure": "a measured one from the Crystallography Open Database", "before_relaxation": {"space_group": "Fm-3m", "cell": {"a": 5.523}, "sites": [["Ba", "4a", 0, 0, 0], ["O", "4b", 0.5, 0.5, 0.5]]}}, "values": {"volume_Å3_per_atom": 21.99, "density_g_per_cm3": 5.79, "formation_energy_eV_per_atom": -2.63, "band_gap_eV": 2.3, "least_direct_gap_eV": 2.3, "magnetic_order": "none"}, "measured": ["Measured at an unlisted temperature: a = 5.523 Å (Wyckoff, Crystal Structures, volume 1, 1963; COD 9008599). That cell is probably in the old kX units, and so may be 0.2% too short. The relaxed volume is 4.4% larger."], "notes_on_the_results": {"notes": ["Relaxed BaO: space group Fm-3m, 2 atoms in the primitive cell, 21.99 Å³ per atom, 5.79 g/cm³", "Neighbours: Ba has 6 O at 2.80 Å [BaO₆ octahedron]. O has 6 Ba at 2.80 Å. The shortest Ba–Ba distance is 3.96 Å.", "Formation energy: −2.630 eV per atom, from bcc Ba (space group Im-3m) and O₂ molecules.", "Magnetism: no moments survive from a start with parallel spins.", "Band gap (BEEF-vdW): 2.30 eV, direct, at X."]}, "run_times": {"this_calculation": ["The learned potential PET-MAD, first guess at the structure, which DFT may not use (2 atoms): 9 s on 4 vCPUs (AMD EPYC).", "VASP, BEEF-vdW single point, 2 runs (2 atoms): 19 s (432 k-points) and 46 s (5×5×5 k-mesh, spin-polarised, light settings) on 16 vCPUs.", "The learned potential PET-OMat, finite-difference Hessian to precondition DFT's relaxation (2 atoms): 11 s on 4 vCPUs (AMD EPYC).", "VASP, BEEF-vdW relaxation (2 atoms, 5×5×5 k-mesh, 3 steps): 32 s on 16 vCPUs (Intel Xeon).", "VASP, BEEF-vdW single point with band energies (2 atoms, 6×6×6 k-mesh, bands at 91 k-points): 28 s on 16 vCPUs (AMD EPYC).", "Together these used 35 vCPU-minutes."]}}